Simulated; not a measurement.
{"formula": "Ga3Al2", "space_group": "Fdd2", "property": "relaxed structure and formation energy", "method": {"name": "r²SCAN", "program": "dft", "known_error": "On alloys and other crystals with few anions or none in our tests, it missed measured formation enthalpies by 0.05 eV per atom and volumes by 1.5% on average. Its competing phases and elements may have used any of our builds. Put on one zero, their energies agreed within 0.13 meV per atom in nine of ten, but about one magnetic run in fifty ended in another state."}, "notes": ["The hull is built from a list of measured and predicted phases of these elements, in the same method. Most of those were relaxed by a learned potential and then loosely by DFT, which in a few left the potential's cell as it was.", "The states at the Fermi level are averaged over about 0.1 eV.", "A label such as Ga1 counts that element's sites, in the structure's order.", "The formation energy is relative to α-Ga and fcc Al."], "structure": {"cell": {"a": 5.917, "b": 13.453, "c": 8.76}, "sites": [["Ga", "8a", 0, 0, 0], ["Ga", "16b", 0.055, 0.0992, 0.5985], ["Al", "16b", 0.0501, 0.3032, 0.5304]], "relaxed_in": "r²SCAN", "before_relaxation": {"source": "a calculated one from the Alexandria database", "space_group": "Fdd2", "cell": {"a": 5.987, "b": 14.577, "c": 8.35}, "sites": [["Ga", "8a", 0, 0, 0], ["Ga", "16b", 0.0492, 0.0937, 0.6019], ["Al", "16b", 0.0621, 0.309, 0.5362]]}}, "values": {"formation_energy_eV_per_atom": 0.121, "energy_above_hull_meV_per_atom": 121, "cohesive_energy_eV_per_atom": 3.02, "band_gap_eV": 0.0, "states_at_fermi_level_per_eV_per_atom": 0.36, "unenhanced_sommerfeld_coefficient_mJ_per_K2_per_mol_of_atoms": 0.85, "density_g_per_cm3": 5.01, "volume_Å3_per_atom": 17.43, "magnetic_order": "none", "dimensions_of_bonding": 3, "is_polar": true, "nearest_neighbours_Å": {"Ga–Al": 2.68}, "neighbours": {"Ga1": "6 Al (2 at 2.68, 2 at 2.71 and 2 at 2.82 Å) and 4 Ga (2 at 3.02 and 2 at 3.08 Å)", "Ga2": "5 Al at 2.71 to 2.98 Å and 5 Ga at 2.73 to 3.08 Å", "Al": "8 Ga at 2.68 to 2.98 Å and 3 Al (1 at 2.76 and 2 at 3.27 Å)"}, "lowest_mixture_of_other_formulas": [{"formula": "Ga", "share_of_atoms": 0.6}, {"formula": "Al", "share_of_atoms": 0.4}], "energy_above_that_mixture_meV_per_atom": 121}, "notes_on_the_results": {"notes": ["DFT reaches this structure both by itself and after a learned potential has taken the relaxation's first steps. No distortion of lower symmetry was looked for, except any that an order of spins or orbitals brings, so the crystal may be unstable against one.", "Another structure of this formula, one from Alexandria in space group P1, lies 5 meV per atom below the crystal. That structure has a formation energy of 0.116 eV per atom and 17.0 Å³ per atom, and is listed with 10 atoms in its primitive cell. On its own mesh of k-points, that structure's gap is zero in r²SCAN.", "No moments survive from a start with parallel spins."]}, "run_times": {"relaxation_and_ground_state": ["The learned potential PET-MAD, first guess at the structure, which DFT may not use (10 atoms): 10 s on 4 vCPUs (Intel Xeon).", "r²SCAN single point, 5 runs (10 atoms): from 8 s (192 k-points, light settings) to 21 s (504 k-points) on 4 vCPUs (Intel Xeon), summing to 74 s.", "r²SCAN relaxation, 2 runs (10 atoms, 10 steps): 13 s (245 k-points) and 22 s (504 k-points) on 16 vCPUs.", "r²SCAN relaxation, 2 runs (10 atoms, 96 k-points): 10 s (2 steps) and 18 s (8 steps) on 4 vCPUs (Intel Xeon).", "r²SCAN single point with band energies (10 atoms, 252 k-points, bands at 213 k-points): 14 s on 16 vCPUs (Intel Xeon).", "Together these used 21 vCPU-minutes."]}}